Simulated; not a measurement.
{"formula": "La3FeSi3", "space_group": "C2/m", "property": "Bader charges", "method": {"name": "r²SCAN, with Bader's analysis of the density", "program": "our DFT code", "known_error": "In our tests on over 100 crystals, our DFT code's and VASP's mean charges of an element differed by 0.01 e in the median, and by about 0.3 e at most, in perchlorates, where our DFT code's match a calculation with all the electrons."}, "notes": ["Sites are numbered by element in the order of the structure's list, and are given only where an element's atoms differ by 0.05 e or more.", "A Bader charge is not an oxidation state: in a salt it's usually smaller, and in an alloy it also counts how the atoms share the space.", "Our own script averages the atoms' charges, and gives any maximum of the density on a bond between two like atoms of a non-metal or metalloid to those atoms.", "Electrons between the atoms, as in an electride, count as an atom's unless the density has a maximum there.", "The remaining notes are on the crystal's structure and ground state.", "r²SCAN puts the magnetic metals Cr, Fe and Co too low in energy beside many of their compounds, so one that has been made can seem unstable, most of all where that element is among its competing phases.", "r²SCAN can give a metal moments that are too large, or that the real one lacks, and can choose the wrong order."], "caution": "The crystal's structure or ground state is in some doubt; see the notes after the results.", "values": {"mean_charges_e": {"La": 1.25, "Fe": -0.17, "Si": -1.19}, "charges_of_unlike_sites_e": {"La1": 1.34, "La2": 1.18, "La3": 1.23, "Si1": -1.04, "Si2": -1.23, "Si3": -1.31}, "mean_basin_volumes_Å3": {"La": 24.7, "Fe": 16.3, "Si": 25.3}}, "structure": {"cell": {"a": 11.515, "b": 4.362, "c": 14.2, "beta": 111.18}, "sites": [["La", "4i", 0.0251, 0, 0.3832], ["La", "4i", 0.1075, 0, 0.9206], ["La", "4i", 0.248, 0, 0.2262], ["Fe", "4i", 0.2637, 0, 0.5935], ["Si", "4i", 0.3342, 0, 0.4521], ["Si", "4i", 0.4036, 0, 0.9247], ["Si", "4i", 0.4437, 0, 0.762]], "relaxed_in": "r²SCAN", "starting_structure": "a guess, made by putting other elements into another crystal's structure, and relaxing or resizing it with learned potentials"}, "ground_state": {"method": "r²SCAN", "program": "our DFT code", "energy_above_hull_meV_per_atom": 54, "magnetic_order": "antiferromagnetic"}, "notes_on_the_results": {"notes": ["The remaining notes are on the crystal's structure and ground state.", "A non-collinear magnetic order, of which none was calculated, is likely to be lower.", "In its magnetic order, a distortion strains the crystal by up to 0.3% and shifts atoms by up to 0.05 Å, which is averaged out in the structure that is given."]}, "run_times": {"this_property": ["Our DFT code, r²SCAN single point with Bader charges (28 atoms, 144 k-points, spin-polarised): 7.4 min on 16 vCPUs (Intel Xeon)."]}}